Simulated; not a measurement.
{"formula": "Rb4GaBr5", "space_group": "I4", "property": "refractive index and optical absorption", "method": {"name": "r²SCAN+rVV10 by independent particles, moved to HSE06's gap, without excitons, local fields, phonons or spin–orbit coupling", "program": "dft", "known_error": "In our tests on 54 crystals with direct gaps over 1.2 eV, it missed the refractive index measured below the gap by 3% on average, while Abbe numbers were about a quarter too high, and absorption near the edge was often only half the measured."}, "notes": ["The onsets rest on HSE06's gap, which is too narrow in such halides, and leave out excitons, which lower a real edge and so take back part of that error. In our tests on five, that gap lay from 1.5 eV under the measured edge of absorption to 0.3 above it.", "Coordinates of k are in the reciprocal axes of the conventional cell.", "The remaining notes are on the crystal's structure and ground state.", "The gap of a halide in r²SCAN+rVV10 is typically 25 to 35% too narrow, by our tests."], "values": {"refractive_index_at_long_wavelengths": 1.73, "electronic_permittivity": 2.99, "refractive_index_at_589_nm": 1.77, "refractive_index_at_589_nm_by_polarisation": {"across c": 1.77, "along c": 1.78}, "birefringence_at_long_wavelengths": 0.01, "birefringence_at_589_nm": 0.014, "abbe_number": 22, "onset_of_direct_absorption_at_1_per_μm_eV": 4.4, "onset_above_band_gap_eV": 0.02, "onset_of_direct_absorption_at_10_per_μm_eV": 4.4, "direct_absorption_at_589_nm_per_μm": 0, "efficiency_of_an_ideal_solar_cell_0.5_μm_thick_by_direct_absorption_percent": 0.0}, "structure": {"cell": {"a": 10.597, "c": 6.799}, "sites": [["Rb", "8c", 0.0966, 0.2971, 0], ["Ga", "2a", 0, 0, 0.5104], ["Br", "2a", 0, 0, 0.1099], ["Br", "8c", 0.0952, 0.2894, 0.5003]], "relaxed_in": "r²SCAN+rVV10", "starting_structure": "a calculated one from the Alexandria database"}, "ground_state": {"method": "r²SCAN+rVV10", "program": "dft", "energy_above_hull_meV_per_atom": 63, "magnetic_order": "none"}, "notes_on_the_results": {"notes": ["Every transition is moved up by 0.54 eV, which makes the least direct gap 4.40 eV, as in HSE06. The band gap in HSE06 is 4.38 eV, and without phonons nothing is absorbed between the two.", "The transition across r²SCAN+rVV10's least direct gap, at the zone-boundary point k = (0.5, 0, 0.5), is allowed: its Kane energy 2|p|²/m is 2.63 eV, as a mean over polarisations (0.09 across c and 7.7 along c).", "Some polarisation reaches 1 per μm at 4.40 eV, and at 4.79 eV all of them do, a spread of 0.39 eV. By axis, it is first reached at 4.79 eV across c and 4.40 eV along c.", "Up to 11 eV, the mean ε₂, smoothed by 0.1 eV, has peaks of 2.8 at 5.1 eV, 4.5 at 6.4 eV and 2.9 at 8.7 eV."]}, "run_times": {"this_property": ["HSE06 single point with band energies (10 atoms, 3×3×3 k-mesh, bands at 4 k-points): 25 s on 16 vCPUs (Intel Xeon).", "r²SCAN+rVV10 single point with independent-particle optics (10 atoms, 45 k-points, 107 bands, k·p interpolation between the k-points): 47 s on 4 vCPUs (Intel Xeon).", "r²SCAN+rVV10 single point with independent-particle optics (10 atoms, 45 k-points, 1 k-point for the optics, 30 empty bands): 77 s on 4 vCPUs (Intel Xeon).", "Together these used 15 vCPU-minutes."]}}